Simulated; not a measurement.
{"formula": "SrAg3F12", "space_group": "R-3c", "property": "band gap", "method": {"name": "HSE06, without phonons or spin–orbit coupling", "program": "dft", "known_error": "In our tests HSE06 and r²SCAN disagreed on which magnets are half-metals, as on Co₂MnSi and Co₂FeSi, and we have no test of one spin's gap against measurement."}, "notes": ["HSE06 exaggerates a metal's splitting of the spins, and can make a half-metal of one that really has no such gap, or no moments.", "The calculation keeps the crystal's symmetry, so it could miss a gap that needs orbitals or charges to order, or atoms to pair.", "The remaining notes are on the crystal's structure and ground state.", "Without a U, r²SCAN can turn an insulating oxide or halide with moments into a metal.", "r²SCAN can give a metal moments that are too large, or that the real one lacks, and can choose the wrong order."], "caution": "The crystal's structure or ground state is in some doubt; see the notes after the results.", "values": {"band_gap_eV": 0.0, "gap_of_one_spin_eV": 3.9}, "structure": {"cell": {"a": 10.175, "c": 14.577}, "sites": [["Ag", "18e", 0.3598, 0, 0.25], ["Sr", "6a", 0, 0, 0.25], ["F", "36f", 0.0379, 0.5179, 0.4181], ["F", "36f", 0.0807, 0.1794, 0.5906]], "relaxed_in": "r²SCAN", "starting_structure": "a calculated one from the Alexandria database"}, "ground_state": {"method": "r²SCAN", "program": "dft", "energy_above_hull_meV_per_atom": 58, "band_gap_eV": 0.0, "magnetic_order": "ferromagnetic", "kind_of_order_is_decided_in_this_method": false}, "notes_on_the_results": {"notes": ["The bands touch, cross or nearly do, so any gap is under 0.05 eV.", "The band edges aren't followed once the gap has closed, so how far the bands overlap or have crossed is unknown.", "It is a half-metal in HSE06: the majority spin has a gap of 3.90 eV, with the Fermi level about 0.7 eV above the gap's lower edge.", "In r²SCAN it is a half-metal too.", "The remaining notes are on the crystal's structure and ground state.", "The crystal's relaxation began in space group R3c with 32 atoms in the primitive cell, and ended within 0.03 Å of the higher symmetry of space group R-3c.", "The magnetic order is undecided, since a rougher run with opposed spins, which are slight within the atomic spheres, ended near or below parallel spins and wasn't followed up.", "The ground state's Fermi level lies less than 0.1 eV below a gap of about 2.0 eV, with 2 holes between them for every 32 atoms."]}, "run_times": {"this_property": ["HSE06 single point with band energies (32 atoms, 50 k-points, bands at 14 k-points, spin-polarised): 4.6 min on 32 vCPUs (Intel Xeon).", "PBEsol+U single point (32 atoms, 9 k-points, spin-polarised): 47 s on 4 vCPUs (Intel Xeon).", "HSE06 single point (32 atoms, 50 k-points, spin-polarised): 2.8 min on 16 vCPUs (Intel Xeon).", "Together these used 3.3 vCPU-hours."]}}